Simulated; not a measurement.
{"formula": "Na2LiCeBr6", "space_group": "P2_1/c", "property": "magnetic ground state among collinear orders", "method": {"name": "r²SCAN+U (U = 1 eV on Ce)", "program": "dft", "known_error": "On oxides and halides of Ce and uranium we have tested it on only two measured magnets, which are too few to give its error."}, "notes": ["The moments are spins alone, and a site's is that within a sphere whose radius is about 0.4 of its atom's shortest bond.", "The electrons with a U may settle in several states, and this is the lowest that a search found in this cell. The moment on Ce is the spin alone, without the orbital moment, which opposes the spin and is usually larger.", "In our tests on UO₂, CeO₂ and CeF₃, the gap in r²SCAN+U was about 1 to 3 eV too narrow (against the measured gaps in Chen and Kaltsoyannis, J. Phys. Chem. C 126, 11426, 2022; Lukens et al., Chemical Science, 2023; and Itoh et al., Journal of Luminescence, 2009)."], "caution": "Some of these results are doubtful; see the notes after them.", "structure": {"cell": {"a": 7.11, "b": 7.606, "c": 12.721, "beta": 121.81}, "sites": [["Na", "4e", 0.1994, 0.0911, 0.7386], ["Li", "2a", 0, 0, 0], ["Ce", "2d", 0.5, 0, 0.5], ["Br", "4e", 0.0989, 0.1947, 0.4293], ["Br", "4e", 0.2361, 0.6788, 0.4244], ["Br", "4e", 0.3947, 0.056, 0.2471]], "relaxed_in": "r²SCAN+U (U = 1 eV on Ce)", "starting_structure": "a calculated one from the Alexandria database"}, "values": {"magnetic_order": "ferromagnetic", "kind_of_order_is_decided_in_this_method": false, "net_moment_μB_per_formula_unit": 1.0, "magnetisation_T": 0.04, "site_moments_μB": {"Ce": 1.01}}, "ground_state": {"method": "r²SCAN+U", "program": "dft", "energy_above_hull_meV_per_atom": 34}, "notes_on_the_results": {"notes": ["The magnetic order is undecided, since the lowest states are too close to rank with confidence. One of them has opposed spins and no net moment, and the values are for another. The spins lie 7.1 Å or more apart and hardly couple, so they would be paramagnetic at all but the lowest temperatures.", "This is the lowest state found from seven collinear starts. With the full k-points, and relaxed only where that promised a gain, the best other state, in which the share of Ce–Ce pairs that are opposed is none at 7.11 Å and half at 7.41 Å, lies within 0.1 meV per Ce of it."]}}